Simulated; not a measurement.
{"formula": "SrMnSbF", "space_group": "P4/nmm", "property": "core-level binding energy in X-ray photoemission", "of": {"line": "Sr 3d5/2"}, "method": {"name": "HSE06 without the valence electrons' spin–orbit coupling, with a core electron taken out of one atom in a supercell of 64 atoms, and the valence electrons relaxed (ΔSCF)", "program": "dft", "known_error": "In our tests without moments, this calculation in HSE06 put 15 measured lines of elements past Ti too low by 0.4 to 2.8 eV, so only differences between one element's crystals should be set against measurements."}, "notes": ["The spins were started in the crystal's antiferromagnetic order.", "Counted from the valence band's top, an energy tells as much of that top as of the atom's charge, and a spectrum that is counted from the Fermi level would lie higher.", "If the valence band's top is mainly of the p states of Sb, spin–orbit coupling would raise it, and the energy with it, by tenths of an eV.", "The energies are the calculation's own, with no measured line to set their scale. In the supercell, the DFT code's search for a lower state of the electrons was off. Satellites, vibrations and surfaces are left out.", "The remaining notes are on the crystal's structure and ground state.", "r²SCAN can choose the wrong magnetic order, or give one to a crystal that really has none."], "caution": "The crystal's structure or ground state is in some doubt; see the notes after the results.", "values": {"binding_energy_from_the_valence_band_top_eV": 133.15, "counted_from": "the valence band's top"}, "structure": {"origin_choice": 2, "cell": {"a": 4.319, "c": 9.483}, "sites": [["Sr", "2c", 0.25, 0.25, 0.3639], ["Mn", "2a", 0.75, 0.25, 0], ["Sb", "2c", 0.25, 0.25, 0.8222], ["F", "2b", 0.75, 0.25, 0.5]], "relaxed_in": "r²SCAN", "starting_structure": "a calculated one from the Materials Project"}, "ground_state": {"method": "r²SCAN", "program": "dft", "energy_above_hull_meV_per_atom": 0, "magnetic_order": "antiferromagnetic"}, "notes_on_the_results": {"notes": ["The same calculation in plain r²SCAN gives 134.72 eV. Part of that difference is the core's own, and alike in all of the element's crystals.", "The hole leaves the supercell charged. The DFT code adds 0.25 eV for its periodic images, with the electrons' permittivity of 5.4 to 8.8 that it gives in PBEsol+U.", "The remaining notes are on the crystal's structure and ground state.", "Without a U, the gap in r²SCAN of a compound with moments on an open d shell can be several times too narrow."]}, "run_times": {"this_property": ["HSE06 single point (8 atoms, 64 k-points, spin-polarised): 41 s on 16 vCPUs (AMD EPYC).", "PBEsol+U DFPT permittivity and Born charges with their ground state (8 atoms, 192 k-points, 1,176-point k-mesh for the field's response in a reduced basis, 2,048-point k-mesh for the sum of the electric susceptibility, spin-polarised): 1.9 min on 16 vCPUs (AMD EPYC).", "pydefect, image-charge correction: 3 s on 4 vCPUs (AMD EPYC).", "HSE06 ΔSCF core-level binding energy from a ground state and a core-hole run (64 atoms, 2×2×2 k-mesh, spin-polarised): 41 min on 32 vCPUs (Intel Xeon).", "r²SCAN single point (8 atoms, 64 k-points, spin-polarised): 10 s on 4 vCPUs (AMD EPYC).", "r²SCAN ΔSCF core-level binding energy from a ground state and a core-hole run (64 atoms, 2×2×2 k-mesh, spin-polarised): 4.3 min on 16 vCPUs (AMD EPYC).", "Together these used 24 vCPU-hours."]}}